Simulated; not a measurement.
{"material": "amorphous Al₀.₈Si₀.₂N₁.₀₇ on monolayer WSe₂", "family": "amorphous insulators on monolayer channels", "design": {"channel": "WSe2", "host": "Al", "guest": "Si", "share": 0.2, "nitrogen": 1}, "what": "one periodic stack of amorphous Al₀.₈Si₀.₂N₁.₀₇ and monolayer WSe₂, with two interfaces", "formula": "Al64W12H8N88Se24Si16", "method": "A stack is periodic, with one perfect trigonal prismatic sheet of 12 formula units between the two faces of a film of the insulator. The film was melted and quenched alone by the learned potential PET-MAD, with every mass set to 25 u, and four hydrogens on each face, which extra anions balance (two H₂O in an oxide). Restraints kept it within 21 Å, the anions apart, and each hydrogen on an anion near its face. That potential, with D3's dispersion, laid the sheet on the film and set the stack's height. Then r²SCAN+rVV10 relaxed its atoms for up to about eight steps at Γ, and r²SCAN at one other k-point lined up the sheet and the film's middle by the potentials at their atoms. The insulator's edges are medians over 6 cells of the glass alone, which PET-MAD quenched and r²SCAN relaxed. They are from PBE0 with 1/ε∞ of exact exchange, in one snapshot of PET-MAD's zero-point and 300 K vibrations. The sheet is cut from the 2H crystal, as r²SCAN+rVV10 relaxes that. Its edges are the free sheet's in HSE06, each moved as spin–orbit coupling moves r²SCAN's. The code is our DFT code, but for the crystal, the spin–orbit shifts and the glass's ε∞, which are VASP's.", "check_against_measurements": {"summary": "This method failed its check, against 20 barriers for holes by photoemission on MoS₂ and WS₂ of one or more layers. A change of insulator was 1.31 eV off (root mean square), where 0.5 was allowed and predicting no change gives 1.28. The values were 1.0 eV off, and the worst, one each of TiO₂ and ZnO, 2.5 eV. Three changes of channel on silica were 0.95 eV off, against 0.57. Six conduction edges by internal photoemission were from 0.4 eV too low to 1.4 eV too high. These figures are from before hydrogen was tethered to the anions in the melt. The channel's gap, which the barrier for electrons subtracts, is unchecked, as are the density, the permittivity and the bonds.", "properties": {}}, "caveats": ["The barriers rest on the dipoles of the film's faces, which the potential and the assumed amount of hydrogen set, and the standard errors leave that out. The potential feels no long-range field, and nothing keeps a film unpolarised. So a stack's barriers are for the film's middle, between faces whose own can differ by 2 eV. An insulator that is grown on a sheet may meet it quite differently, and its screening of the sheet's gap isn't included.", "A stack has a gap if r²SCAN gives it over 0.3 eV at its one k-point. The others are averaged in, and the mean is unsound if they are the majority.", "By our own rule, a cell is partly crystallised if its cations' strongest Bragg peak is over half a perfect crystal's. Glassy ones have 0.15 to 0.4 of it, and some lie between.", "The hybrid's gaps of these glasses can miss those of real films by about 2 eV either way. Silica's is 9.9 eV against a measured 8.9 (Afanas'ev and Stesmans, 2000).", "The quick quench leaves defects in some films, such as molecules of water, or silicon with under four anions."], "this_stack": {"electron_barrier_ev": 1.009, "hole_barrier_ev": 1.411, "r2scan_gap_at_one_k_point_ev": 1.591}, "mean_of_all_stacks": {"electron_barrier_ev": 1.267, "hole_barrier_ev": 1.153, "percent_with_a_gap": 100.0}, "partly_crystallised": false, "strongest_bragg_peak_of_the_cations": 0.226, "closest_pair_across_without_hydrogen": {"atoms": "Se–N", "angstrom": 2.69}, "hydrogens_on_no_anion": 0, "oxygens_with_two_or_more_hydrogens": 0, "silicons_with_under_four_anions": 3, "quench_ps": 13.8, "structure_from_learned_potential": {"lattice_angstrom": [[11.424, 0.0, 0.0], [-5.712, 9.894, 0.0], [0.0, 0.0, 26.054]], "sites_fractional": [["W", 0.2011, 0.7015, 0.0591], ["Se", 0.8698, 0.3688, 0.9934], ["Se", 0.8657, 0.3662, 0.1216], ["W", 0.3673, 0.0335, 0.058], ["Se", 0.0353, 0.7001, 0.9942], ["Se", 0.0331, 0.7005, 0.1223], ["W", 0.2008, 0.2004, 0.0586], ["Se", 0.8682, 0.8668, 0.9935], ["Se", 0.8687, 0.8685, 0.1217], ["W", 0.3665, 0.5317, 0.0598], ["Se", 0.035, 0.2012, 0.9944], ["Se", 0.0329, 0.1996, 0.1224], ["W", 0.5349, 0.8688, 0.0587], ["Se", 0.2025, 0.5355, 0.9964], ["Se", 0.2004, 0.5339, 0.1231], ["W", 0.5335, 0.3668, 0.0581], ["Se", 0.201, 0.0344, 0.9941], ["Se", 0.2006, 0.033, 0.1221], ["W", 0.7044, 0.7008, 0.0585], ["Se", 0.3665, 0.3672, 0.9946], ["Se", 0.3673, 0.3658, 0.1231], ["W", 0.8677, 0.0339, 0.0577], ["Se", 0.5351, 0.6984, 0.9973], ["Se", 0.5364, 0.7015, 0.1212], ["W", 0.7008, 0.2025, 0.0563], ["Se", 0.3675, 0.8664, 0.9944], ["Se", 0.3686, 0.8681, 0.1227], ["W", 0.8674, 0.5338, 0.058], ["Se", 0.5322, 0.2005, 0.9933], ["Se", 0.5348, 0.2002, 0.1213], ["W", 0.0345, 0.8669, 0.0578], ["Se", 0.7008, 0.5331, 0.9942], ["Se", 0.7005, 0.5331, 0.1224], ["W", 0.0338, 0.3671, 0.0586], ["Se", 0.7004, 0.0329, 0.9933], ["Se", 0.702, 0.0383, 0.1203], ["Si", 0.6508, 0.8797, 0.5476], ["Al", 0.4518, 0.4993, 0.3921], ["Al", 0.798, 0.1677, 0.6776], ["N", 0.5416, 0.5621, 0.7044], ["N", 0.8442, 0.9012, 0.4506], ["N", 0.5802, 0.8849, 0.4095], ["N", 0.1414, 0.4683, 0.8768], ["Al", 0.5939, 0.1626, 0.3192], ["Al", 0.1281, 0.5588, 0.5138], ["N", 0.9276, 0.1432, 0.2731], ["N", 0.4063, 0.3759, 0.7905], ["N", 0.5918, 0.5238, 0.5936], ["N", 0.1434, 0.2647, 0.8211], ["Al", 0.956, 0.1334, 0.5973], ["Al", 0.5708, 0.9568, 0.754], ["N", 0.0755, 0.9764, 0.5146], ["N", 0.2103, 0.1787, 0.2972], ["Al", 0.2461, 0.4023, 0.6672], ["Al", 0.3861, 0.8889, 0.5041], ["N", 0.5948, 0.9823, 0.521], ["N", 0.2029, 0.4385, 0.7328], ["N", 0.0368, 0.1514, 0.4364], ["Al", 0.4988, 0.155, 0.6839], ["Al", 0.9098, 0.7153, 0.6506], ["Al", 0.4053, 0.6189, 0.4923], ["Al", 0.6592, 0.4965, 0.4295], ["N", 0.6356, 0.7871, 0.3047], ["Al", 0.6843, 0.0752, 0.4307], ["N", 0.4502, 0.7976, 0.718], ["N", 0.5885, 0.4843, 0.4936], ["Al", 0.0309, 0.0708, 0.2892], ["Al", 0.0102, 0.335, 0.8363], ["N", 0.9839, 0.7072, 0.8125], ["N", 0.6958, 0.3143, 0.5384], ["Al", 0.673, 0.6635, 0.3322], ["N", 0.0217, 0.2062, 0.5306], ["N", 0.3269, 0.758, 0.3217], ["Al", 0.3327, 0.2453, 0.7378], ["Al", 0.8017, 0.0069, 0.8257], ["Al", 0.2558, 0.9157, 0.6037], ["Al", 0.6829, 0.4103, 0.5901], ["Al", 0.6564, 0.7832, 0.4394], ["Al", 0.8045, 0.4385, 0.6773], ["Al", 0.1162, 0.6578, 0.6305], ["N", 0.4407, 0.1621, 0.3037], ["N", 0.2948, 0.7996, 0.6379], ["Al", 0.7207, 0.1666, 0.5428], ["N", 0.1063, 0.4287, 0.466], ["N", 0.9711, 0.9603, 0.3489], ["Si", 0.5774, 0.46, 0.7974], ["N", 0.2326, 0.8806, 0.7528], ["N", 0.02, 0.8502, 0.7009], ["N", 0.8247, 0.2202, 0.474], ["N", 0.9187, 0.9457, 0.8194], ["N", 0.1462, 0.8531, 0.3352], ["N", 0.4358, 0.6591, 0.2272], ["Al", 0.6544, 0.9249, 0.3441], ["Si", 0.9806, 0.8313, 0.3213], ["N", 0.8542, 0.1739, 0.8483], ["Si", 0.2785, 0.4187, 0.7924], ["N", 0.6355, 0.1198, 0.7154], ["N", 0.3735, 0.5886, 0.6445], ["Al", 0.7701, 0.9071, 0.6378], ["N", 0.3368, 0.3078, 0.6724], ["N", 0.3838, 0.6175, 0.4215], ["Al", 0.325, 0.6216, 0.2786], ["Al", 0.4538, 0.1911, 0.4183], ["N", 0.9026, 0.3193, 0.3492], ["Al", 0.9378, 0.6352, 0.5561], ["Al", 0.5358, 0.3515, 0.322], ["N", 0.809, 0.4728, 0.424], ["Al", 0.4236, 0.3605, 0.5211], ["N", 0.8582, 0.5417, 0.6178], ["N", 0.4853, 0.4814, 0.3095], ["N", 0.0075, 0.9078, 0.2561], ["N", 0.3021, 0.0434, 0.6583], ["Al", 0.9544, 0.0379, 0.5009], ["Al", 0.8611, 0.5041, 0.792], ["N", 0.8375, 0.5783, 0.7256], ["N", 0.5989, 0.729, 0.5112], ["Si", 0.1497, 0.7026, 0.3291], ["Al", 0.5135, 0.4184, 0.6575], ["N", 0.6272, 0.8875, 0.8072], ["N", 0.8282, 0.9526, 0.5649], ["Al", 0.8613, 0.7696, 0.8198], ["N", 0.614, 0.3294, 0.6567], ["Al", 0.2927, 0.5749, 0.5805], ["N", 0.9764, 0.5645, 0.5008], ["N", 0.0305, 0.5896, 0.2869], ["Al", 0.9852, 0.364, 0.6169], ["Al", 0.8525, 0.5347, 0.2971], ["N", 0.609, 0.169, 0.395], ["N", 0.2681, 0.3632, 0.3897], ["Al", 0.2213, 0.2056, 0.4236], ["N", 0.4627, 0.7363, 0.8834], ["Al", 0.2354, 0.1563, 0.6308], ["Al", 0.2057, 0.4875, 0.4074], ["N", 0.5129, 0.0427, 0.8143], ["Al", 0.4081, 0.6146, 0.7255], ["N", 0.9777, 0.438, 0.7886], ["Al", 0.1901, 0.3061, 0.5576], ["N", 0.1074, 0.528, 0.5867], ["Al", 0.9942, 0.6082, 0.4298], ["Si", 0.2847, 0.0999, 0.3248], ["Al", 0.992, 0.0097, 0.6938], ["Si", 0.2568, 0.0833, 0.5218], ["N", 0.837, 0.6787, 0.3145], ["Al", 0.0488, 0.4568, 0.3213], ["Si", 0.6606, 0.618, 0.5332], ["N", 0.595, 0.8232, 0.6116], ["Al", 0.551, 0.7085, 0.8263], ["Al", 0.767, 0.0404, 0.2419], ["Si", 0.8496, 0.1675, 0.3247], ["Al", 0.7189, 0.6527, 0.722], ["Si", 0.589, 0.7753, 0.2419], ["Al", 0.4661, 0.8868, 0.8493], ["N", 0.1168, 0.5936, 0.3821], ["Al", 0.6015, 0.2056, 0.7776], ["N", 0.1136, 0.3062, 0.622], ["N", 0.6741, 0.6397, 0.8056], ["N", 0.0405, 0.7876, 0.4285], ["N", 0.6405, 0.6386, 0.4011], ["Al", 0.3937, 0.7805, 0.3998], ["N", 0.1076, 0.6262, 0.7058], ["N", 0.4378, 0.1712, 0.7482], ["N", 0.0597, 0.7831, 0.6004], ["Si", 0.1882, 0.9716, 0.7105], ["N", 0.3776, 0.5931, 0.8], ["Si", 0.1973, 0.8973, 0.4049], ["N", 0.3338, 0.4663, 0.5353], ["Al", 0.7651, 0.3403, 0.3775], ["N", 0.5158, 0.3633, 0.3924], ["N", 0.2007, 0.9935, 0.8364], ["Al", 0.2808, 0.7806, 0.7111], ["Si", 0.9207, 0.0146, 0.4], ["N", 0.1539, 0.0936, 0.7379], ["Si", 0.1567, 0.8281, 0.8272], ["N", 0.3448, 0.2055, 0.4739], ["N", 0.2031, 0.4613, 0.3029], ["N", 0.2911, 0.2148, 0.5658], ["N", 0.7703, 0.7529, 0.6601], ["N", 0.3211, 0.984, 0.5408], ["N", 0.8393, 0.7154, 0.533], ["Al", 0.3531, 0.0352, 0.7962], ["Al", 0.9465, 0.8213, 0.4747], ["Al", 0.5793, 0.6528, 0.6357], ["Al", 0.101, 0.0687, 0.8089], ["Al", 0.8189, 0.3906, 0.4864], ["N", 0.6741, 0.3866, 0.8022], ["Al", 0.4417, 0.7822, 0.6456], ["Al", 0.28, 0.6296, 0.8563], ["N", 0.8471, 0.0374, 0.6878], ["N", 0.3265, 0.8806, 0.4321], ["N", 0.2644, 0.0745, 0.3905], ["N", 0.3164, 0.6998, 0.524], ["N", 0.0464, 0.0355, 0.6246], ["Al", 0.0232, 0.7163, 0.7392], ["Si", 0.9962, 0.2646, 0.4725], ["N", 0.7046, 0.3686, 0.3113], ["N", 0.8108, 0.0611, 0.3765], ["Si", 0.0524, 0.4608, 0.7303], ["Al", 0.9801, 0.8957, 0.5748], ["N", 0.8252, 0.1945, 0.6042], ["N", 0.2712, 0.7846, 0.8453], ["N", 0.6762, 0.0701, 0.2967], ["Al", 0.2694, 0.3529, 0.3191], ["N", 0.7048, 0.8931, 0.2049], ["N", 0.9222, 0.363, 0.686], ["H", 0.4786, 0.5197, 0.2746], ["H", 0.0831, 0.9134, 0.2339], ["H", 0.3751, 0.8488, 0.3032], ["H", 0.9204, 0.858, 0.2353], ["H", 0.7739, 0.1831, 0.8595], ["H", 0.4853, 0.7433, 0.9214], ["H", 0.1643, 0.433, 0.9089], ["H", 0.1737, 0.2745, 0.8588]]}, "structure_after_r2scan": {"lattice_angstrom": [[11.424, 0.0, 0.0], [-5.712, 9.894, 0.0], [0.0, 0.0, 26.054]], "sites_fractional": [["W", 0.2594, 0.7549, 0.0578], ["Se", 0.925, 0.4216, 0.9929], ["Se", 0.9259, 0.4218, 0.1222], ["W", 0.4257, 0.0877, 0.0578], ["Se", 0.0926, 0.7551, 0.9936], ["Se", 0.0925, 0.755, 0.1218], ["W", 0.2596, 0.2545, 0.0576], ["Se", 0.926, 0.922, 0.9935], ["Se", 0.9257, 0.9215, 0.1222], ["W", 0.4241, 0.5863, 0.0568], ["Se", 0.0916, 0.2534, 0.9939], ["Se", 0.0928, 0.2554, 0.1217], ["W", 0.5925, 0.9215, 0.0584], ["Se", 0.2576, 0.5883, 0.9939], ["Se", 0.2586, 0.587, 0.1218], ["W", 0.5914, 0.4216, 0.0574], ["Se", 0.2595, 0.0879, 0.9934], ["Se", 0.2592, 0.0883, 0.122], ["W", 0.7606, 0.7553, 0.058], ["Se", 0.4249, 0.4204, 0.9927], ["Se", 0.4252, 0.4221, 0.1219], ["W", 0.9251, 0.0875, 0.0581], ["Se", 0.5957, 0.7559, 0.9948], ["Se", 0.5902, 0.7516, 0.1205], ["W", 0.7596, 0.2565, 0.0575], ["Se", 0.4264, 0.9216, 0.9936], ["Se", 0.4257, 0.9209, 0.1225], ["W", 0.9259, 0.5875, 0.0576], ["Se", 0.5919, 0.2548, 0.9935], ["Se", 0.5921, 0.2555, 0.1217], ["W", 0.0926, 0.9222, 0.0576], ["Se", 0.7596, 0.5883, 0.9936], ["Se", 0.7588, 0.5875, 0.122], ["W", 0.0908, 0.4213, 0.0574], ["Se", 0.7586, 0.0881, 0.994], ["Se", 0.7589, 0.0902, 0.122], ["Si", 0.6384, 0.8673, 0.549], ["Al", 0.4386, 0.4906, 0.3904], ["Al", 0.7847, 0.1542, 0.6784], ["N", 0.528, 0.5491, 0.7051], ["N", 0.8336, 0.8924, 0.4504], ["N", 0.5711, 0.8778, 0.4091], ["N", 0.1269, 0.4552, 0.8787], ["Al", 0.586, 0.1566, 0.3171], ["Al", 0.115, 0.5486, 0.5144], ["N", 0.9234, 0.1406, 0.2734], ["N", 0.3918, 0.3619, 0.791], ["N", 0.5802, 0.5122, 0.5941], ["N", 0.1285, 0.2517, 0.822], ["Al", 0.943, 0.1201, 0.5971], ["Al", 0.5572, 0.9431, 0.7548], ["N", 0.0633, 0.9639, 0.5147], ["N", 0.2018, 0.1713, 0.2965], ["Al", 0.2329, 0.3894, 0.6675], ["Al", 0.3747, 0.8779, 0.5048], ["N", 0.5809, 0.9693, 0.524], ["N", 0.1887, 0.4247, 0.7334], ["N", 0.027, 0.1422, 0.4364], ["Al", 0.4849, 0.1422, 0.6847], ["Al", 0.8975, 0.7027, 0.6514], ["Al", 0.3938, 0.609, 0.4926], ["Al", 0.6448, 0.4853, 0.429], ["N", 0.6266, 0.7795, 0.3048], ["Al", 0.6762, 0.0692, 0.428], ["N", 0.4363, 0.7833, 0.7188], ["N", 0.5744, 0.472, 0.4935], ["Al", 0.0221, 0.0627, 0.2887], ["Al", 0.9959, 0.3216, 0.8378], ["N", 0.9707, 0.6929, 0.8135], ["N", 0.6856, 0.3035, 0.5389], ["Al", 0.6629, 0.6551, 0.3322], ["N", 0.0091, 0.1931, 0.5307], ["N", 0.3177, 0.7481, 0.3211], ["Al", 0.3185, 0.2309, 0.7386], ["Al", 0.7874, 0.9929, 0.8255], ["Al", 0.2421, 0.903, 0.6041], ["Al", 0.6702, 0.3986, 0.5905], ["Al", 0.6453, 0.7742, 0.4392], ["Al", 0.7912, 0.4263, 0.6776], ["Al", 0.1033, 0.6455, 0.631], ["N", 0.4326, 0.1555, 0.3019], ["N", 0.2814, 0.7877, 0.639], ["Al", 0.7092, 0.1546, 0.5431], ["N", 0.0934, 0.4178, 0.4672], ["N", 0.9627, 0.9529, 0.3487], ["Si", 0.5624, 0.4452, 0.7985], ["N", 0.2194, 0.867, 0.7534], ["N", 0.0071, 0.8369, 0.7017], ["N", 0.8118, 0.2081, 0.4741], ["N", 0.9038, 0.9305, 0.8194], ["N", 0.1357, 0.8416, 0.3351], ["N", 0.4351, 0.6619, 0.2242], ["Al", 0.6455, 0.918, 0.3433], ["Si", 0.9711, 0.8224, 0.3214], ["N", 0.8399, 0.1596, 0.8486], ["Si", 0.2636, 0.4048, 0.7933], ["N", 0.6215, 0.1064, 0.716], ["N", 0.3607, 0.5756, 0.6449], ["Al", 0.7564, 0.8931, 0.6392], ["N", 0.3231, 0.2942, 0.6732], ["N", 0.3726, 0.6085, 0.4219], ["Al", 0.32, 0.6163, 0.2752], ["Al", 0.4432, 0.1815, 0.4168], ["N", 0.8941, 0.3136, 0.3483], ["Al", 0.9243, 0.6234, 0.5564], ["Al", 0.5257, 0.3448, 0.3211], ["N", 0.7962, 0.4628, 0.4239], ["Al", 0.4091, 0.3476, 0.5199], ["N", 0.845, 0.5302, 0.6183], ["N", 0.4758, 0.4759, 0.3095], ["N", 0.9984, 0.8991, 0.2562], ["N", 0.2884, 0.0307, 0.6589], ["Al", 0.9469, 0.0289, 0.4995], ["Al", 0.847, 0.4902, 0.7926], ["N", 0.8245, 0.5653, 0.7264], ["N", 0.5871, 0.7183, 0.5116], ["Si", 0.1402, 0.6917, 0.3285], ["Al", 0.4999, 0.4049, 0.6578], ["N", 0.6119, 0.8726, 0.8084], ["N", 0.815, 0.9388, 0.5667], ["Al", 0.8473, 0.7546, 0.821], ["N", 0.6015, 0.3175, 0.6575], ["Al", 0.2794, 0.5609, 0.5807], ["N", 0.9646, 0.5553, 0.5006], ["N", 0.021, 0.5808, 0.2859], ["Al", 0.973, 0.3519, 0.6175], ["Al", 0.8436, 0.5273, 0.2957], ["N", 0.599, 0.162, 0.3934], ["N", 0.2527, 0.3559, 0.3874], ["Al", 0.2113, 0.1979, 0.4214], ["N", 0.4491, 0.7216, 0.8847], ["Al", 0.2224, 0.1438, 0.6309], ["Al", 0.1926, 0.4793, 0.4089], ["N", 0.4992, 0.0277, 0.8146], ["Al", 0.3943, 0.6007, 0.7264], ["N", 0.9643, 0.4245, 0.7894], ["Al", 0.1776, 0.2942, 0.5577], ["N", 0.0946, 0.516, 0.5873], ["Al", 0.9824, 0.5983, 0.4289], ["Si", 0.277, 0.0932, 0.3234], ["Al", 0.9785, 0.9957, 0.6947], ["Si", 0.2443, 0.0718, 0.5214], ["N", 0.8271, 0.6699, 0.3149], ["Al", 0.0409, 0.4462, 0.3179], ["Si", 0.6477, 0.6058, 0.533], ["N", 0.5816, 0.8089, 0.6129], ["Al", 0.5362, 0.6932, 0.8277], ["Al", 0.7653, 0.0416, 0.24], ["Si", 0.8415, 0.1613, 0.3243], ["Al", 0.705, 0.6385, 0.7225], ["Si", 0.5876, 0.7757, 0.2415], ["Al", 0.4542, 0.8736, 0.8506], ["N", 0.1066, 0.5825, 0.3815], ["Al", 0.5872, 0.1909, 0.7783], ["N", 0.1015, 0.2948, 0.622], ["N", 0.6591, 0.6245, 0.8072], ["N", 0.0286, 0.7783, 0.4276], ["N", 0.6281, 0.6288, 0.4012], ["Al", 0.384, 0.7719, 0.3992], ["N", 0.0947, 0.6131, 0.7067], ["N", 0.4235, 0.157, 0.7491], ["N", 0.046, 0.7711, 0.601], ["Si", 0.1752, 0.958, 0.7111], ["N", 0.3627, 0.5783, 0.8011], ["Si", 0.1867, 0.8875, 0.4041], ["N", 0.3209, 0.4542, 0.535], ["Al", 0.7556, 0.3335, 0.3761], ["N", 0.5007, 0.3537, 0.3915], ["N", 0.1866, 0.9781, 0.8372], ["Al", 0.2675, 0.767, 0.7119], ["Si", 0.9104, 0.0059, 0.3996], ["N", 0.1406, 0.0791, 0.7391], ["Si", 0.1436, 0.8133, 0.8283], ["N", 0.3322, 0.1934, 0.4729], ["N", 0.1936, 0.453, 0.2953], ["N", 0.2782, 0.2031, 0.5656], ["N", 0.7571, 0.7386, 0.6611], ["N", 0.308, 0.9724, 0.5413], ["N", 0.8263, 0.7035, 0.5327], ["Al", 0.3397, 0.0211, 0.7973], ["Al", 0.934, 0.8097, 0.4744], ["Al", 0.5661, 0.6396, 0.6366], ["Al", 0.0867, 0.0536, 0.81], ["Al", 0.8068, 0.3799, 0.4862], ["N", 0.6598, 0.3724, 0.8026], ["Al", 0.4272, 0.7682, 0.6461], ["Al", 0.2667, 0.616, 0.8584], ["N", 0.8325, 0.0227, 0.6899], ["N", 0.315, 0.8701, 0.4323], ["N", 0.2553, 0.0656, 0.3888], ["N", 0.3039, 0.6881, 0.5251], ["N", 0.0337, 0.0242, 0.6254], ["Al", 0.0104, 0.7033, 0.7402], ["Si", 0.9839, 0.2538, 0.4729], ["N", 0.6948, 0.3615, 0.3102], ["N", 0.802, 0.0543, 0.3761], ["Si", 0.0388, 0.4475, 0.7311], ["Al", 0.9652, 0.8845, 0.5749], ["N", 0.8141, 0.1823, 0.605], ["N", 0.2587, 0.7708, 0.8461], ["N", 0.67, 0.0643, 0.2957], ["Al", 0.257, 0.3461, 0.3164], ["N", 0.7106, 0.8916, 0.206], ["N", 0.9089, 0.3503, 0.6866], ["H", 0.4703, 0.5141, 0.2743], ["H", 0.0738, 0.9034, 0.2341], ["H", 0.3643, 0.8395, 0.3027], ["H", 0.9112, 0.8515, 0.2352], ["H", 0.7605, 0.1674, 0.8622], ["H", 0.4742, 0.729, 0.9223], ["H", 0.1492, 0.4207, 0.9111], ["H", 0.1585, 0.2623, 0.8597]]}, "definitions": "The barrier for holes is the channel's valence edge less the insulator's, and that for electrons is the insulator's conduction edge less the channel's. By our own rule, the glass's valence edge passes over one filled level for every 20 anions, which in oxides usually puts it 0.2 to 0.7 eV under the highest, and with nitrogen can put it further. Its conduction edge passes over up to as many empty levels that are spread over fewer than ten atoms.", "run_times": ["r²SCAN and HSE06 on the channel in our DFT code, 2 runs (3 to 12 atoms): 24 to 45 s each on 16 vCPUs (AMD EPYC, Intel Xeon).", "melt, quench and vibrations of the glass with PET-MAD, 6 runs (124 atoms): 2,650 to 3,877 s each on 4 vCPUs (AMD EPYC).", "r²SCAN relaxation of the glass in our DFT code, 6 runs (124 atoms): 91 to 128 s each on 16 vCPUs (AMD EPYC, Intel Xeon).", "levels of the glass in our DFT code, once with HSE06 and twice with dielectric-dependent PBE0, 6 runs (124 atoms): 91 to 325 s each on 16 vCPUs (AMD EPYC).", "melt and quench of the film with PET-MAD, 16 runs (176 atoms): 1,138 to 3,242 s each on 4 vCPUs (AMD EPYC, Intel Xeon).", "relaxation of the sheet on the film with PET-MAD and D3, 16 runs (212 atoms): 374 to 795 s each on 4 vCPUs (AMD EPYC, Intel Xeon).", "r²SCAN+rVV10 relaxation of the stack in our DFT code, 16 runs (212 atoms): 62 to 147 s each on 16 vCPUs (AMD EPYC, Intel Xeon)."]}